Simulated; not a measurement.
{"formula": "Ba8AuO2", "space_group": "C2/m", "property": "Bader charges", "method": {"name": "r²SCAN+rVV10, with Bader's analysis of the density", "program": "our DFT code", "known_error": "In our tests on over 100 crystals, our DFT code's and VASP's mean charges of an element differed by 0.01 e in the median, and by about 0.3 e at most, in perchlorates, where our DFT code's match a calculation with all the electrons."}, "notes": ["Sites are numbered by element in the order of the structure's list, and are given only where an element's atoms differ by 0.05 e or more.", "A Bader charge is not an oxidation state: in a salt it's usually smaller, and in an alloy it also counts how the atoms share the space.", "Our own script averages the atoms' charges, and gives any maximum of the density on a bond between two like atoms of a non-metal or metalloid to those atoms.", "The values leave out spin–orbit coupling.", "The remaining notes are on the crystal's structure and ground state.", "r²SCAN+rVV10 can give a metal moments that are too large, or that the real one lacks, and can choose the wrong order."], "caution": "Some of these results are doubtful; see the notes after them.", "values": {"mean_charges_e": null}, "structure": {"cell": {"a": 15.865, "b": 9.553, "c": 7.371, "beta": 93.05}, "sites": [["Ba", "4i", 0.1608, 0, 0.314], ["Ba", "4i", 0.3256, 0, 0.7491], ["Ba", "8j", 0.1019, 0.2171, 0.7568], ["Au", "2a", 0, 0, 0], ["O", "4i", 0.175, 0, 0.6614]], "relaxed_in": "r²SCAN+rVV10", "starting_structure": "a calculated one from the Alexandria database"}, "ground_state": {"method": "r²SCAN+rVV10", "program": "our DFT code", "energy_above_hull_meV_per_atom": 24, "magnetic_order": "ferromagnetic"}, "notes_on_the_results": {"notes": ["A run for this analysis departs from the ground state's: a moment differs by 2.49 μB. So one of the two isn't converged, or they are in different states. For that reason its figures, which follow, don't count as the crystal's values.", "Bader charges, in e, as each element's mean: Ba +0.59, Au −1.74 and O −1.49.", "Where an element's atoms differ, their charges by site are: Ba1 +0.69, Ba2 +0.33 and Ba3 +0.67.", "The atoms' regions have mean volumes, in Å³, of: Ba 58.2, Au 54.7 and O 18.8.", "The remaining notes are on the crystal's structure and ground state.", "Another structure of this formula, one from Alexandria in space group C2/m too, with much the same sites, lies 6 meV per atom below the crystal."]}, "run_times": {"this_property": ["Our DFT code, r²SCAN+rVV10 single point with Bader charges (11 atoms, 192 k-points, spin-polarised): 17 min on 16 vCPUs (AMD EPYC)."]}}